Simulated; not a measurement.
{"formula": "Zn3Fe2(SeO3)6", "space_group": "P2_1/c", "property": "electric field gradients and quadrupole couplings", "method": {"name": "r²SCAN+U (U = 2.5 eV on Fe)", "program": "dft", "known_error": "In our tests on 74 crystals, none a known magnet or with a U, 83 quadrupole couplings lay typically 10% from the measured ones, but small ones can be far off, and in four salts with nearly degenerate d orbitals Fe's Mössbauer splittings were mostly 1.6 to 3 times too large."}, "notes": ["The gradients are for atoms at rest. Vzz is the tensor's principal value of largest size. A coupling is the size of eQVzz/h, for the isotope's tabulated quadrupole moment Q (Stone, IAEA, INDC(NDS)-0833, 2021). A site's number counts its element's sites in the structure's order.", "The gradients are those of the magnetic state, whose order, uneven filling of the orbitals or slight distortion can give a site a gradient or an asymmetry that the structure's symmetry forbids. Where it makes a site's atoms differ, the largest is given. An NQR line leaves out the hyperfine field of that order, which would split it.", "The remaining notes are on the crystal's structure and ground state.", "In our tests on oxides, the gap in r²SCAN with a U missed measured ones by 0.5 eV on average, and was about as often too wide as too narrow.", "r²SCAN+U can choose the wrong magnetic order, or give one to a crystal that really has none."], "structure": {"cell": {"a": 12.532, "b": 8.355, "c": 7.694, "beta": 96.36}, "sites": [["Zn", "2a", 0, 0, 0], ["Zn", "4e", 0.1216, 0.1011, 0.3826], ["Fe", "4e", 0.3282, 0.504, 0.1387], ["Se", "4e", 0.1048, 0.6805, 0.1827], ["Se", "4e", 0.2784, 0.0985, 0.0569], ["Se", "4e", 0.4543, 0.6986, 0.8631], ["O", "4e", 0.0007, 0.7396, 0.5449], ["O", "4e", 0.0257, 0.5274, 0.2409], ["O", "4e", 0.1634, 0.0422, 0.1414], ["O", "4e", 0.1759, 0.5885, 0.0318], ["O", "4e", 0.2516, 0.0191, 0.8556], ["O", "4e", 0.2509, 0.2006, 0.5138], ["O", "4e", 0.3669, 0.7308, 0.1951], ["O", "4e", 0.3864, 0.5307, 0.9131], ["O", "4e", 0.4507, 0.1135, 0.7532]], "relaxed_in": "r²SCAN+U (U = 2.5 eV on Fe)", "starting_structure": "a measured one from the Crystallography Open Database"}, "values": {"sites": {"Zn1": {"Vzz_1e21_V_per_m2": 7.34, "asymmetry": 0.26, "Vzz_axis": "at 87° to its shortest bond (to O)", "isotope": "67Zn", "quadrupole_coupling_size_MHz": 21.6, "highest_NQR_line_MHz": 6.41}, "Zn2": {"Vzz_1e21_V_per_m2": -4.59, "asymmetry": 0.61, "Vzz_axis": "at 12° to its shortest bond (to O)", "isotope": "67Zn", "quadrupole_coupling_size_MHz": 13.5, "highest_NQR_line_MHz": 3.82}, "Fe": {"Vzz_1e21_V_per_m2": 2.67, "asymmetry": 0.38}, "Se1": {"Vzz_1e21_V_per_m2": -36.5, "asymmetry": 0.02}, "Se2": {"Vzz_1e21_V_per_m2": -35.6, "asymmetry": 0.16}, "Se3": {"Vzz_1e21_V_per_m2": -34.1, "asymmetry": 0.03}, "O1": {"Vzz_1e21_V_per_m2": 13.1, "asymmetry": 0.54, "isotope": "17O", "quadrupole_coupling_size_MHz": 8.11, "highest_NQR_line_MHz": 2.31}, "O2": {"Vzz_1e21_V_per_m2": 13.5, "asymmetry": 0.29, "isotope": "17O", "quadrupole_coupling_size_MHz": 8.34, "highest_NQR_line_MHz": 2.46}, "O3": {"Vzz_1e21_V_per_m2": 13.9, "asymmetry": 0.44, "isotope": "17O", "quadrupole_coupling_size_MHz": 8.59, "highest_NQR_line_MHz": 2.49}, "O4": {"Vzz_1e21_V_per_m2": 13.1, "asymmetry": 0.34, "isotope": "17O", "quadrupole_coupling_size_MHz": 8.14, "highest_NQR_line_MHz": 2.39}, "O5": {"Vzz_1e21_V_per_m2": 14.5, "asymmetry": 0.18, "isotope": "17O", "quadrupole_coupling_size_MHz": 8.96, "highest_NQR_line_MHz": 2.67}, "O6": {"Vzz_1e21_V_per_m2": 12.9, "asymmetry": 0.54, "isotope": "17O", "quadrupole_coupling_size_MHz": 8.0, "highest_NQR_line_MHz": 2.28}, "O7": {"Vzz_1e21_V_per_m2": 13.7, "asymmetry": 0.22, "isotope": "17O", "quadrupole_coupling_size_MHz": 8.49, "highest_NQR_line_MHz": 2.52}, "O8": {"Vzz_1e21_V_per_m2": 13.8, "asymmetry": 0.19, "isotope": "17O", "quadrupole_coupling_size_MHz": 8.56, "highest_NQR_line_MHz": 2.55}, "O9": {"Vzz_1e21_V_per_m2": 13.2, "asymmetry": 0.27, "isotope": "17O", "quadrupole_coupling_size_MHz": 8.19, "highest_NQR_line_MHz": 2.42}}}, "ground_state": {"method": "r²SCAN+U", "program": "dft", "energy_above_hull_meV_per_atom": 0, "magnetic_order": "antiferromagnetic"}, "run_times": {"this_property": ["r²SCAN+U single point with electric field gradients (58 atoms, 60 k-points, spin-polarised): 3.6 min on 16 vCPUs (AMD EPYC)."]}}